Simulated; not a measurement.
{"material": "amorphous Si₆₂P₃₀Y₈ oxide", "nominal_atomic_percent": {"O": 67.85, "P": 9.65, "Si": 19.94, "Y": 2.57}, "how_its_cells_were_made": "The learned potential PET-MAD-S 1.6 cooled 6 melts of about 99 atoms (starting temperature 4100 to 4500 K) at 91 to 99 K/ps, with its pressure corrected to DFT's, to 45% of their starting temperature, and then to 300 K in a few ps. VASP, in r²SCAN+rVV10 without spin, then relaxed each glass's atoms and volume at 0 K. Springs kept the hot anions from pairing. So fast a quench leaves more disorder than a real glass has, and the composition may really crystallise or unmix.", "cell": "Number 4 of 6. One cell's values scatter about the glass's.", "atoms_in_the_cell": {"O": 67, "P": 9, "Si": 20, "Y": 3}, "structure": {"method": "A learned potential's quench, last relaxed in r²SCAN+rVV10 by our DFT code.", "cubic_cell_side_angstrom": 11.08, "positions_angstrom": {"O": [[1.73, 5.53, 0.59], [4.18, 5.64, 6.21], [4.74, 5.31, 8.94], [10.0, 3.26, 4.16], [0.76, 7.62, 9.59], [4.24, 10.04, 8.87], [8.1, 4.31, 9.62], [6.08, 7.65, 1.74], [2.36, 6.51, 7.71], [2.85, 2.12, 2.49], [0.67, 1.46, 3.55], [10.22, 5.26, 11.01], [2.99, 3.59, 10.0], [1.17, 0.75, 1.23], [0.42, 4.97, 5.77], [7.48, 9.0, 0.01], [7.44, 2.66, 3.77], [3.2, 4.84, 2.49], [4.9, 8.14, 4.05], [4.64, 7.57, 7.68], [8.72, 10.16, 9.18], [1.88, 8.99, 7.74], [5.52, 5.63, 3.38], [8.78, 4.55, 2.31], [2.53, 3.67, 6.74], [8.94, 10.85, 0.58], [5.91, 0.81, 6.48], [11.07, 7.29, 6.92], [8.4, 8.15, 7.12], [9.63, 0.8, 5.06], [0.36, 1.78, 10.02], [5.35, 3.15, 2.37], [5.46, 0.98, 4.03], [9.21, 1.93, 2.01], [9.88, 8.69, 10.93], [7.46, 7.31, 3.99], [9.02, 6.71, 9.12], [0.67, 3.22, 1.68], [3.1, 7.79, 5.7], [0.43, 2.37, 6.09], [9.39, 8.88, 4.4], [4.3, 5.36, 0.36], [9.78, 6.44, 4.56], [7.08, 10.32, 5.03], [2.38, 0.3, 7.66], [1.1, 6.85, 3.09], [5.71, 3.4, 10.4], [3.28, 7.19, 1.63], [5.73, 7.48, 10.12], [2.2, 10.03, 5.49], [0.38, 4.17, 8.21], [9.03, 5.7, 6.87], [4.11, 3.68, 4.57], [2.66, 9.08, 3.28], [7.72, 6.3, 0.21], [4.54, 10.22, 5.3], [9.39, 7.35, 2.33], [2.78, 0.64, 10.14], [6.94, 2.25, 8.4], [0.74, 10.23, 10.2], [7.95, 1.99, 10.75], [6.8, 0.97, 1.78], [4.37, 1.47, 8.51], [6.88, 6.32, 7.92], [5.15, 3.32, 6.88], [0.13, 10.49, 6.87], [1.16, 8.54, 1.06]], "P": [[3.56, 6.89, 6.81], [8.99, 7.58, 3.75], [1.41, 1.97, 2.25], [8.76, 9.72, 10.58], [5.81, 11.07, 5.16], [3.5, 0.21, 8.85], [1.6, 10.25, 6.85], [8.34, 6.8, 7.73], [3.07, 5.72, 1.23]], "Si": [[0.42, 8.76, 10.74], [5.6, 1.95, 7.58], [7.17, 3.01, 9.82], [5.95, 7.2, 3.29], [8.82, 3.16, 3.05], [10.4, 6.09, 6.02], [8.23, 1.16, 1.01], [10.71, 1.9, 4.74], [1.13, 7.59, 8.03], [5.52, 6.68, 8.76], [0.89, 3.74, 6.78], [6.76, 7.57, 0.3], [1.2, 0.63, 10.68], [3.93, 4.0, 6.11], [1.95, 7.96, 2.36], [6.25, 1.94, 2.95], [4.37, 4.28, 10.17], [4.59, 4.31, 3.18], [8.81, 5.58, 10.35], [3.56, 9.04, 4.64]], "Y": [[0.84, 3.82, 10.28], [9.11, 10.16, 6.12], [10.76, 5.42, 2.16]]}}, "density": {"method": "The volume that VASP's r²SCAN+rVV10 gave after the learned potential's quench.", "known_error": "It was 4% from the measured density (root mean square) in 45 oxide glasses and dense films.", "g_per_cm3": 2.66}, "thermal_conductivity": {"method": "Calculated by the harmonic theory of Allen and Feldman, in r²SCAN+rVV10 without spin, by our plane-wave PAW DFT code. That relaxed the cell's atoms again at its volume, to 0.003 eV/Å, and found its force constants by perturbation theory, at 500 eV and Γ. They were interpolated to 4×4×4 wavevectors, with the long-ranged forces of the Born charges. A mode's diffusivity sums its couplings to the others by the heat flux, and we gave that sum's delta function a Gaussian's standard deviation of 1.5 meV, which is four spacings of the lower half of the modes. The modes have Bose–Einstein statistics, and the structure is frozen at every temperature. Anharmonicity, the long free paths of sound waves, any electrons' heat and a film's interfaces are left out.", "known_error": "It usually reads low, and it failed its check on films. For about 55 bulk oxide glasses at room temperature, it gave a median 0.8 of the measured value, and 0.65 to 1.1 for eight in ten. About a quarter of those were measured as diffusivities, which we multiplied by our own heat capacities. For 19 oxide and nitride films the median was 0.8 too, but that range was 0.5 to 1.6, and it predicted the changes between one laboratory's films no better than assuming none. In–Zn and In–Ga–Zn oxides read 0.45 to 0.75, and no oxide of Hf or Zr could be checked. Other temperatures are nearly unchecked, and the cold values can be much lower still, as Si₃N₄'s was at 100 K.", "at_300_k_w_per_m_k": 0.781, "along_x_y_and_z_at_300_k_w_per_m_k": [0.765, 0.734, 0.843], "by_temperature_w_per_m_k": {"100 K": 0.401, "150 K": 0.547, "200 K": 0.649, "250 K": 0.723, "300 K": 0.781, "400 K": 0.863, "500 K": 0.916, "600 K": 0.952}}, "dielectric_response": {"method": "Perturbation theory in r²SCAN+rVV10 by our DFT code, on a shifted 2×2×2 mesh, with the ions' part from the harmonic modes at Γ. One soft mode can dominate that part in a cell.", "known_error": "These weren't themselves checked against measurements. In 356 oxide cells both constants were a median 2% above those of a method in VASP, whose static constant erred by about 25% against measured oxides. That one was 1.6 to 1.8 times too high for five of nine films with much La or Zr, and only 0.4 to 0.6 of the four highest measured constants, those of Nb₂O₅, SrTa₂O₆, LaLuO₃ and a bismuth borate.", "electronic_dielectric_constant": 2.38, "static_dielectric_constant": 5.16, "mean_born_charges_e": {"O": -1.65, "P": 3.55, "Si": 3.36, "Y": 3.69}}, "run_times": ["r²SCAN+rVV10 relaxation, perturbation theory with a field and Allen–Feldman sums in our DFT code (99 atoms): 418 s on 16 vCPUs (AMD EPYC)."]}